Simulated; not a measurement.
{"material": "amorphous SiO₂/largely crystalline HfO₂ with an oxide layer of 75% Sc and 25% Sm", "family": "dipole layers between amorphous silica and largely crystalline hafnia", "design": {"dopant": "Sm", "codopant": "Sc", "share": 75}, "added_cations_1e14_per_cm2": {"Sc": 5.44, "Sm": 1.81}, "method": "Learned potentials made this structure. NEP89 quenched the two films, and PET-MAD relaxed them, and then, with every mass set to 25 u, melted the middle of the stack at 5000 K, held it at 3200 K for 4.5 ps, cooled it to 1400 K in 9 ps and then to 100 K, and relaxed it. r²SCAN in our DFT code at 500 eV (PAW, Γ point, dipole correction) then relaxed it for up to 12 steps, towards 0.12 eV/Å. Atoms tagged 0 stayed where the potentials put them, and those tagged 2 moved as one body. The undoped stacks' and crystalline oxides' values were calculated beforehand in our DFT code, with the same PAW files. A threshold shift is the vacuum step of a blank, which is the same stack with a layer of HfO₂, less this stack's. The learned potential is poor for open 4f shells, so it melted Y in place of Sm, and only the DFT relaxation tells the two apart. There Sm is trivalent, with its 4f electrons held in the core, so their levels are left out of the gap.", "check_against_measurements": "This method missed its check: for six elements, differences between mean shifts were 0.32 V off, where 0.25 was allowed and predicting no change gives 0.44. That supports a large change's direction, and not its size. The other quantities are unchecked. Measured with Sc alone, in other stacks: −0.05 V for a whole film of its oxide, with fixed charge taken out (Adachi et al., ECS Transactions 11(4), 157, 2007). No measured shift was compared for Sm.", "limits": "There is no silicon channel, gate metal or fixed charge, and the layer was put at the interface by hand. The potentials have no explicit long-range electrostatics. PET-MAD's energies favour large dipoles more than r²SCAN's do, so it probably exaggerates differences between layers. The slab's free faces can set its gap. The melt's height is fixed by an assumed volume for each oxide, which the added thickness mostly repeats.", "note": "This is one small glass. Its step scatters from glass to glass by 0.6 to 1.2 V, depending on the layer, so only the mean of many is a prediction. A state's shares are as our DFT code divides it among the atoms, and another division would give other shares.", "caution": "Some of these results are doubtful; see the notes after them.", "zero_of_the_shifts": "The blank only adds HfO₂ to HfO₂, which should shift nothing, yet its vacuum step lies 0.26 ± 0.05 V from that of the stack with no layer, for an unknown cause. So the zero of these shifts is unsure by about that much, and those from the blank were mostly more negative than the measured ones. This layer's mean shift is negative from the blank and positive from the stack with no layer, so the calculation doesn't show which way it moves a threshold.", "threshold_shift_of_all_cells_V": {"mean": -0.193, "standard_error": 0.064, "cells": 128, "mean_from_the_stack_with_no_layer": 0.072}, "r2SCAN": {"vacuum_step_hafnia_less_silica_eV": -2.115, "slab_gap_eV": 4.095, "highest_filled_state_shares": {"Si": 0.01, "O": 0.94, "Hf": 0.01, "Sc": 0.02, "Sm": 0.01}, "lowest_empty_state_shares": {"Si": 0.0, "O": 0.4, "Hf": 0.59, "Sc": 0.01, "Sm": 0.0}, "threshold_shift_V": 0.719, "largest_force_left_eV_per_angstrom": 0.717, "dopants": {"Sc": {"effective_coordination_number": 4.31, "oxygen_bond_angstrom": 2.031, "share_of_its_oxygens_on_Si": 0.5, "share_of_its_oxygens_on_Hf": 0.4}, "Sm": {"effective_coordination_number": 5.72, "oxygen_bond_angstrom": 2.331, "share_of_its_oxygens_on_Si": 0.6, "share_of_its_oxygens_on_Hf": 0.5}}, "Si_O_Si_bridges": 42, "oxygens_on_one_Si": 13, "O_O_bonds": 0}, "structure_from_the_learned_potentials": {"cell_angstrom": [10.5, 10.5, 29.0], "elements": "Si O O Si O O O O O O O O O O Si O O O O Si O Si O Si O O O Si O O Si O Si Si O O O O O Si O O Si Si Si Si Si O O O O O O Si Si O O O Si Si Si Si O O O O O O Si Si O O O O Hf O O Hf Hf O O Hf O O O O O Hf Hf O O Hf Hf O O Hf O O O O O Hf O O O Hf Hf Hf O O Hf O O O Hf O O O O O O O O Hf O Hf Hf Hf Hf O O O O O O O O Hf Hf Hf Hf O O O Sc Sm O Sc O Sc O Sc O O O Sc O Sm O O Sc O O O", "tags": "10011111001101001000000010101101100110010001010000011001001111001111100122122122222111111222112121112121222112121222112211221121211122121222111111111111111111111111", "positions_angstrom": [[5.717, 5.776, 9.996], [6.033, 1.217, 6.423], [3.886, 8.082, 8.739], [4.422, 3.47, 14.77], [1.074, 1.512, 12.028], [10.358, 6.946, 11.626], [9.695, 0.581, 10.281], [6.848, 4.723, 10.488], [4.447, 2.524, 8.149], [1.002, 2.716, 5.386], [3.199, 3.054, 12.3], [7.629, 2.431, 11.556], [8.086, 0.843, 8.108], [1.679, 7.779, 9.977], [3.244, 1.565, 8.679], [6.092, 9.52, 7.955], [1.2, 4.932, 12.502], [9.304, 9.105, 8.157], [6.905, 5.936, 6.151], [1.547, 9.244, 5.99], [5.449, 5.414, 8.402], [9.769, 4.477, 8.618], [0.288, 3.91, 7.518], [2.596, 6.413, 6.113], [0.146, 8.694, 14.164], [10.462, 9.365, 5.71], [7.794, 9.441, 10.346], [6.982, 0.121, 7.125], [1.589, 6.888, 15.212], [4.371, 5.574, 10.85], [2.14, 1.703, 6.001], [6.188, 0.988, 14.115], [1.734, 8.222, 14.305], [4.805, 9.402, 8.926], [7.857, 9.764, 6.057], [0.218, 5.088, 9.829], [2.148, 7.729, 12.733], [8.753, 5.523, 7.928], [1.642, 5.239, 5.515], [2.689, 1.661, 11.739], [5.622, 3.816, 6.25], [9.032, 7.354, 6.094], [8.516, 5.862, 6.364], [9.816, 10.01, 14.577], [4.952, 2.414, 6.599], [10.432, 0.403, 11.741], [9.152, 8.893, 6.522], [4.192, 6.049, 6.093], [2.104, 0.169, 5.449], [2.278, 7.878, 5.408], [9.487, 4.816, 5.503], [2.751, 1.846, 10.137], [0.636, 9.483, 11.58], [5.515, 5.344, 6.766], [2.284, 7.912, 8.49], [5.226, 9.612, 10.438], [2.138, 6.531, 7.668], [2.01, 1.713, 7.637], [8.718, 10.245, 9.251], [1.102, 7.976, 11.473], [0.007, 5.332, 11.435], [8.083, 3.74, 10.779], [3.814, 0.082, 8.517], [1.738, 9.137, 7.593], [8.848, 3.397, 9.387], [9.607, 0.395, 13.191], [6.353, 7.256, 10.347], [0.142, 0.057, 15.89], [6.466, 8.742, 11.038], [0.465, 4.179, 5.928], [3.65, 2.209, 5.651], [2.74, 9.45, 14.753], [7.34, 10.118, 23.548], [2.093, 3.106, 23.565], [7.691, 8.348, 19.508], [2.093, 10.111, 23.553], [4.536, 6.603, 23.614], [2.385, 8.399, 19.491], [5.965, 3.107, 22.074], [9.78, 3.11, 23.611], [7.34, 3.114, 23.541], [0.72, 10.112, 22.081], [9.782, 6.614, 23.605], [3.333, 4.69, 14.55], [0.976, 8.356, 17.998], [8.804, 10.088, 19.563], [0.997, 3.135, 19.771], [4.974, 3.124, 18.195], [7.727, 4.805, 19.507], [2.092, 6.614, 23.564], [4.536, 3.101, 23.609], [0.722, 3.113, 22.09], [2.359, 4.842, 19.474], [8.826, 3.123, 19.58], [10.105, 4.861, 21.796], [5.038, 10.046, 18.132], [2.129, 8.359, 21.602], [0.966, 10.1, 19.906], [6.27, 10.081, 19.812], [3.628, 2.069, 14.853], [7.377, 8.361, 21.596], [10.298, 6.648, 18.25], [10.103, 8.363, 21.79], [0.958, 6.619, 19.933], [2.132, 4.864, 21.608], [8.635, 8.362, 23.178], [3.384, 1.354, 23.187], [7.721, 1.402, 19.424], [3.478, 6.62, 19.857], [7.378, 4.869, 21.592], [2.437, 1.315, 19.513], [4.536, 10.104, 23.612], [8.812, 6.586, 19.632], [9.782, 10.112, 23.604], [8.632, 1.362, 23.175], [7.376, 1.362, 21.59], [1.142, 1.219, 17.972], [6.258, 6.588, 20.006], [10.104, 1.365, 21.791], [4.849, 1.355, 21.79], [3.529, 10.113, 19.691], [3.524, 3.058, 19.653], [4.854, 4.858, 21.799], [3.384, 8.353, 23.187], [6.26, 3.105, 19.889], [4.926, 6.586, 18.472], [8.632, 4.861, 23.179], [10.259, 10.12, 18.088], [5.966, 10.107, 22.079], [1.022, 5.032, 17.92], [9.001, 4.828, 17.609], [3.827, 4.914, 18.013], [2.128, 1.366, 21.602], [4.852, 8.355, 21.796], [6.358, 4.897, 18.033], [7.342, 6.613, 23.558], [6.382, 1.464, 17.874], [0.723, 6.612, 22.087], [5.971, 6.608, 22.084], [3.388, 4.855, 23.192], [10.377, 3.112, 17.931], [6.371, 8.117, 18.016], [0.786, 3.056, 16.109], [3.796, 1.277, 17.75], [4.799, 10.129, 13.532], [2.143, 1.055, 15.915], [8.327, 9.836, 15.226], [7.005, 2.605, 13.374], [9.055, 1.371, 17.759], [7.286, 4.611, 16.177], [3.869, 8.303, 17.98], [7.154, 0.991, 15.872], [8.959, 8.314, 17.663], [7.2, 6.46, 15.657], [7.859, 2.878, 15.228], [3.397, 4.9, 12.366], [9.132, 4.54, 11.808], [1.258, 4.83, 14.837], [5.31, 3.554, 16.168], [3.566, 0.446, 12.316], [7.346, 8.295, 16.188], [5.867, 9.868, 16.269], [6.183, 8.904, 12.623], [5.485, 3.84, 13.59]]}, "structure_after_r2SCAN": {"cell_angstrom": [10.5, 10.5, 29.0], "elements": "Si O O Si O O O O O O O O O O Si O O O O Si O Si O Si O O O Si O O Si O Si Si O O O O O Si O O Si Si Si Si Si O O O O O O Si Si O O O Si Si Si Si O O O O O O Si Si O O O O Hf O O Hf Hf O O Hf O O O O O Hf Hf O O Hf Hf O O Hf O O O O O Hf O O O Hf Hf Hf O O Hf O O O Hf O O O O O O O O Hf O Hf Hf Hf Hf O O O O O O O O Hf Hf Hf Hf O O O Sc Sm O Sc O Sc O Sc O O O Sc O Sm O O Sc O O O", "tags": "10011111001101001000000010101101100110010001010000011001001111001111100122122122222111111222112121112121222112121222112211221121211122121222111111111111111111111111", "positions_angstrom": [[5.652, 5.742, 9.98], [6.033, 1.217, 6.423], [3.886, 8.082, 8.739], [4.052, 3.557, 14.037], [1.011, 1.626, 11.985], [10.119, 6.987, 11.402], [9.814, 0.549, 10.111], [6.554, 4.484, 10.482], [4.447, 2.524, 8.149], [1.002, 2.716, 5.386], [3.358, 3.175, 12.306], [7.701, 2.234, 11.248], [8.086, 0.843, 8.108], [1.638, 7.684, 9.938], [3.244, 1.565, 8.679], [6.092, 9.52, 7.955], [0.924, 4.841, 12.34], [9.304, 9.105, 8.157], [6.905, 5.936, 6.151], [1.547, 9.244, 5.99], [5.449, 5.414, 8.402], [9.769, 4.477, 8.618], [0.288, 3.91, 7.518], [2.596, 6.413, 6.113], [-0.329, 8.336, 13.663], [10.462, 9.365, 5.71], [7.829, 9.431, 10.345], [6.982, 0.121, 7.125], [0.889, 6.588, 15.073], [4.236, 5.793, 10.749], [2.14, 1.703, 6.001], [5.923, 0.848, 13.539], [1.211, 7.866, 14.142], [4.805, 9.402, 8.926], [7.857, 9.764, 6.057], [0.19, 5.06, 9.81], [1.891, 7.4, 12.609], [8.753, 5.523, 7.928], [1.642, 5.239, 5.515], [2.666, 1.765, 11.797], [5.622, 3.816, 6.25], [9.032, 7.354, 6.094], [8.516, 5.862, 6.364], [9.405, 9.692, 14.082], [4.952, 2.414, 6.599], [10.493, 0.409, 11.572], [9.152, 8.893, 6.522], [4.192, 6.049, 6.093], [2.104, 0.169, 5.449], [2.278, 7.878, 5.408], [9.487, 4.816, 5.503], [2.839, 1.839, 10.19], [0.829, 9.526, 11.493], [5.515, 5.344, 6.766], [2.284, 7.912, 8.49], [5.255, 9.512, 10.467], [2.138, 6.531, 7.668], [2.01, 1.713, 7.637], [8.72, 10.24, 9.212], [0.934, 7.937, 11.355], [-0.247, 5.359, 11.342], [7.942, 3.666, 10.6], [3.814, 0.082, 8.517], [1.738, 9.137, 7.593], [8.778, 3.394, 9.254], [9.492, 0.266, 12.857], [6.475, 7.145, 10.249], [-0.324, -0.353, 15.418], [6.546, 8.603, 10.976], [0.465, 4.179, 5.928], [3.65, 2.209, 5.651], [2.131, 9.098, 14.614], [6.816, 9.741, 22.764], [1.568, 2.73, 22.781], [7.146, 7.98, 18.698], [1.569, 9.734, 22.769], [4.012, 6.226, 22.83], [1.882, 8.004, 18.722], [5.441, 2.73, 21.29], [9.256, 2.733, 22.827], [6.816, 2.737, 22.757], [0.196, 9.735, 21.297], [9.258, 6.237, 22.821], [3.333, 5.061, 14.013], [0.43, 8.021, 17.33], [8.254, 9.72, 18.884], [0.445, 2.802, 19.067], [4.434, 2.739, 17.407], [7.204, 4.474, 18.702], [1.568, 6.237, 22.78], [4.012, 2.724, 22.825], [0.198, 2.736, 21.306], [1.818, 4.462, 18.702], [8.245, 2.74, 18.838], [9.581, 4.484, 21.012], [4.483, 9.637, 17.317], [1.604, 7.982, 20.817], [0.479, 9.744, 19.185], [5.707, 9.684, 19.032], [2.724, 2.669, 14.605], [6.853, 7.984, 20.812], [9.769, 6.29, 17.422], [9.579, 7.986, 21.006], [0.437, 6.205, 19.128], [1.608, 4.487, 20.824], [8.111, 7.985, 22.394], [2.86, 0.977, 22.402], [7.148, 1.012, 18.695], [2.972, 6.22, 19.072], [6.854, 4.492, 20.808], [1.93, 0.951, 18.758], [4.011, 9.727, 22.828], [8.298, 6.248, 18.846], [9.257, 9.735, 22.82], [8.107, 0.985, 22.391], [6.851, 0.985, 20.806], [0.58, 0.92, 17.307], [5.731, 6.255, 19.204], [9.58, 0.988, 21.007], [4.325, 0.978, 21.006], [3.018, 9.731, 18.867], [2.981, 2.705, 18.875], [4.33, 4.481, 21.015], [2.86, 7.976, 22.403], [5.707, 2.733, 19.097], [4.395, 6.205, 17.661], [8.108, 4.484, 22.394], [9.748, 9.746, 17.445], [5.442, 9.73, 21.295], [0.503, 4.608, 17.13], [8.47, 4.491, 16.924], [3.256, 4.537, 17.182], [1.604, 0.989, 20.818], [4.328, 7.978, 21.012], [5.82, 4.594, 17.249], [6.818, 6.236, 22.773], [5.821, 1.011, 17.135], [0.199, 6.235, 21.303], [5.447, 6.231, 21.3], [2.863, 4.478, 22.408], [9.762, 2.73, 17.228], [5.823, 7.812, 17.168], [0.048, 2.605, 15.413], [3.27, 0.918, 16.98], [4.74, 9.826, 13.304], [1.638, 0.82, 15.148], [7.889, 9.606, 14.613], [6.779, 2.451, 12.914], [8.456, 0.966, 17.037], [6.709, 4.324, 15.346], [3.324, 7.899, 17.198], [6.849, 0.775, 15.339], [8.433, 7.992, 16.922], [6.894, 6.177, 14.881], [7.588, 2.556, 14.759], [2.965, 5.242, 12.045], [8.855, 4.603, 11.632], [1.164, 4.399, 14.687], [4.891, 3.153, 15.465], [3.3, 0.509, 12.579], [6.838, 7.983, 15.328], [5.212, 9.508, 15.317], [6.19, 8.596, 12.558], [5.532, 3.88, 13.336]]}, "notes_on_the_results": {"known_limit": "Where our DFT code holds a lanthanide's 4f shell in the core, it uses pslibrary's PAW files with an added f projector. That projector was set by agreement with VASP, so a repeat in VASP isn't wholly independent. "}, "run_times": ["melt and quench of 2 cells with the learned potential PET-MAD, 64 runs (164 atoms): 2,531 to 5,647 s each on 4 vCPUs (AMD EPYC, Intel Xeon).", "r²SCAN relaxation in our DFT code, 128 runs (164 atoms): 131 to 772 s each on 16 vCPUs (AMD EPYC, Intel Xeon).", "HSE06 single point in our DFT code, 4 runs (164 atoms): 539 to 1,003 s each on 16 vCPUs (AMD EPYC, Intel Xeon)."]}